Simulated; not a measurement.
{"formula": "NaBaScF6", "space_group": "P-31c", "property": "electric field gradients and quadrupole couplings", "method": {"name": "r²SCAN", "program": "dft", "known_error": "In our tests on 74 crystals, 83 quadrupole couplings of various elements lay typically 10% from the measured ones, and within 25% four times in five, though small ones can be far off."}, "notes": ["The gradients are for atoms at rest. Vzz is the tensor's principal value of largest size. A coupling is the size of eQVzz/h, for the isotope's tabulated quadrupole moment Q (Stone, IAEA, INDC(NDS)-0833, 2021).", "The remaining notes are on the crystal's structure and ground state.", "The gap of a halide in r²SCAN is typically 25 to 35% too narrow, by our tests."], "values": {"sites": {"Na": {"Vzz_1e21_V_per_m2": 0.45, "asymmetry": 0.0, "Vzz_axis": "along c", "isotope": "23Na", "quadrupole_coupling_size_MHz": 1.14, "highest_NQR_line_MHz": 0.57}, "Ba": {"Vzz_1e21_V_per_m2": -2.82, "asymmetry": 0.0, "isotope": "137Ba", "quadrupole_coupling_size_MHz": 16.1, "highest_NQR_line_MHz": 8.04}, "Sc": {"Vzz_1e21_V_per_m2": 0.44, "asymmetry": 0.0, "isotope": "45Sc", "quadrupole_coupling_size_MHz": 2.37, "highest_NQR_line_MHz": 0.507}, "F": {"Vzz_1e21_V_per_m2": 2.3, "asymmetry": 0.33}}}, "structure": {"cell": {"a": 5.689, "c": 10.902}, "sites": [["Na", "2c", "1/3", "2/3", 0.25], ["Ba", "2b", 0, 0, 0], ["Sc", "2d", "2/3", "1/3", 0.25], ["F", "12i", 0.0327, 0.3823, 0.6451]], "relaxed_in": "r²SCAN", "starting_structure": "a calculated one from the Alexandria database"}, "ground_state": {"method": "r²SCAN", "program": "dft", "energy_above_hull_meV_per_atom": 39, "magnetic_order": "none"}, "run_times": {"this_property": ["r²SCAN single point with electric field gradients (18 atoms, 196 k-points): 27 s on 4 vCPUs (Intel Xeon)."]}}